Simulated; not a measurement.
{"formula": "La3Ru2Ga7", "space_group": "Cmmm", "property": "Mössbauer parameters", "of": {"nucleus": "99Ru"}, "method": {"name": "r²SCAN", "program": "dft", "known_error": "In our tests its isomer shifts missed 11 measured ones by 0.06 mm/s on average, of a range of 1.9."}, "notes": ["The parameters are for atoms at rest. Velocities are for the γ ray of 89.4 keV. The coupling is eQVzz, for the excited level's tabulated quadrupole moment Q of +231 mb (Stone, IAEA, INDC(NDS)-0833, 2021).", "The isomer shift is against Ru metal, from the density at the nucleus by a straight line that is fitted to the measured shifts of 11 sites. Four of those are complex ions, which we calculated in salts of our own choice. We haven't compared this nucleus's calculated couplings with measured ones."], "values": {"sites": {"Ru": {"isomer_shift_mm_per_s": -0.31, "quadrupole_coupling_mm_per_s": 0.07, "Vzz_1e21_V_per_m2": 0.85, "asymmetry": 0.15, "Vzz_axis": "along c (towards a neighbouring Ga)"}}}, "structure": {"cell": {"a": 4.696, "b": 23.453, "c": 4.728}, "sites": [["La", "2a", 0, 0, 0], ["La", "4i", 0, 0.1857, 0], ["Ru", "4j", 0, 0.3982, 0.5], ["Ga", "2c", 0.5, 0, 0.5], ["Ga", "4i", 0, 0.4055, 0], ["Ga", "4j", 0, 0.0963, 0.5], ["Ga", "4j", 0, 0.2847, 0.5]], "relaxed_in": "r²SCAN", "starting_structure": "a calculated one from the Alexandria database"}, "ground_state": {"method": "r²SCAN", "program": "dft", "energy_above_hull_meV_per_atom": 98, "magnetic_order": "none"}, "notes_on_the_results": {"notes": ["By Löwdin's projections, Ru's d orbitals hold 7.55 electrons, and dxy + dx²−y² − (dxz + dyz)/2 − dz² is +0.02, with z along the axis of Vzz. These counts move charge from anions to cations, so they compare only between sites with like neighbours, and to about 0.03 electron. A positive imbalance makes Vzz more positive, but uneven p orbitals, which aren't counted, often outweigh it."]}, "run_times": {"this_property": ["r²SCAN single point with electric field gradients, 2 runs (12 atoms): 18 s (432 k-points) and 25 s (720 k-points) on 16 vCPUs (Intel Xeon).", "r²SCAN single point (12 atoms, 432 k-points): 13 s on 16 vCPUs (AMD EPYC).", "Together these used 15 vCPU-minutes."]}}